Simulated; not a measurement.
{"formula": "PrN", "space_group": "Fm-3m", "property": "Raman spectrum", "method": {"name": "harmonic modes at Γ, from force constants by perturbation theory in r²SCAN", "program": "Our DFT code, with our own scripts for the modes and their symmetries", "known_error": "In our tests on 40 insulators, half of 110 measured Raman lines were met within 1.4%, and nine in ten within 7%; none of those crystals had an imaginary mode at Γ."}, "notes": ["In our runs in r²SCAN the transverse optical mode of such rare-earth nitrides was soft, and imaginary in LaN, NdN and SmN, whose measured structures are cubic. Other calculations also find cubic LaN unstable at 0 K, but stable at 500 K (Chen et al., arXiv:2104.12879). So the real mode may be much stiffer at room temperature, and any value that rests on it is doubtful.", "The k-points can move a metal's low modes far: in our tests a denser mesh raised one by half in one metal, and made a large imaginary one real in another.", "Our tests of these vibrations against measurement had no crystal with a partly filled 4f shell in the core.", "The remaining notes are on the crystal's structure and ground state.", "Pr is calculated as trivalent, with its 4f electrons held in the core, so their moment and levels are left out. Its PAW file is pslibrary's, regenerated with an added f projector that was set by agreement with VASP."], "caution": "Some of these results are doubtful; see the notes after them.", "values": {"lines_allowed_by_symmetry": 0, "strongest_line_cm-1": null, "strongest_line_percent_of_area": null, "strongest_line_efficiency_1e-9_per_cm_per_sr": null, "total_efficiency_1e-9_per_cm_per_sr": null, "lines": [], "optical_modes_by_where_symmetry_allows_them": {"infrared": "T1u"}}, "structure": {"cell": {"a": 5.216}, "sites": [["Pr", "4a", 0, 0, 0], ["N", "4b", 0.5, 0.5, 0.5]], "relaxed_in": "r²SCAN", "starting_structure": "a measured one from the Crystallography Open Database"}, "ground_state": {"method": "r²SCAN", "program": "our DFT code", "energy_above_hull_meV_per_atom": 0, "magnetic_order_without_4f_moments": "none"}, "notes_on_the_results": {"notes": ["There is no first-order Raman line. Weaker scattering by pairs of phonons isn't calculated.", "No strongest line or area counts as a value, since the structure is unstable as calculated.", "An imaginary frequency means that in r²SCAN the crystal would distort along that vibration. Moving the atoms along the vibration at 154i cm⁻¹ would lower the space group to I4mm, R3m or Imm2, or further, depending on how its components are combined.", "An imaginary mode, T1u at 154i cm⁻¹, isn't Raman-active, and so isn't among the lines.", "Its harmonic spectrum, by frozen waves, has a mode of 142i cm⁻¹ at Γ, so the crystal may distort at 0 K, and all of this is for the undistorted structure.", "The remaining notes are on the crystal's structure and ground state.", "In r²SCAN, a gap as narrow as this crystal's is often half the real one, or less."]}, "run_times": {"this_property": ["Our DFT code, r²SCAN DFPT Γ-point phonons with their ground state (2 atoms, 18×18×18 k-mesh): 19 s on 16 vCPUs (Intel Xeon)."]}}